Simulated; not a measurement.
{"formula": "NaMgAs", "space_group": "P4/nmm", "property": "effective masses", "method": {"name": "r²SCAN without spin–orbit coupling or phonons, as the bare bands' conductivity masses, averaged over each edge's carriers at 300 K", "program": "The DFT code and BoltzTraP2 26.3.1", "known_error": "In our tests against HSE06 with spin–orbit coupling, r²SCAN's mean masses were 8% off for the electrons of 12 semiconductors and 13% off for the holes of nine, which were mostly too light."}, "notes": ["A carrier's mass is the harmonic mean over directions.", "The distance to the next band is the least at one k-point, among the states within 0.1 eV of the edge.", "Spin–orbit coupling splits a degenerate valence top, and can make the holes' density-of-states mass lighter.", "The remaining notes are on the crystal's structure and ground state.", "The gap in r²SCAN is typically 20 to 30% too narrow, by our tests."], "structure": {"origin_choice": 2, "cell": {"a": 4.393, "c": 7.111}, "sites": [["Na", "2c", 0.25, 0.25, 0.3674], ["Mg", "2a", 0.75, 0.25, 0], ["As", "2c", 0.25, 0.25, 0.7843]], "relaxed_in": "r²SCAN", "starting_structure": "a measured one from the Crystallography Open Database"}, "values": {"electron_mass_mₑ": 0.17, "electron_masses_by_direction_mₑ": {"in the ab plane": 0.15, "along c": 0.27}, "electron_density_of_states_mass_mₑ": 0.17, "effective_density_of_conduction_states_at_300_K_per_cm3": 1.8e+18, "conduction_bottom_at": "Γ", "distance_to_the_next_conduction_band_eV": 0.44, "hole_mass_mₑ": 0.67, "hole_masses_by_direction_mₑ": {"in the ab plane": 0.49, "along c": 2.7}, "hole_density_of_states_mass_mₑ": 3.3, "effective_density_of_valence_states_at_300_K_per_cm3": 1.5e+20, "valence_top_at": "Γ", "distance_to_the_next_valence_band_eV": 0.0}, "ground_state": {"method": "r²SCAN", "program": "dft", "energy_above_hull_meV_per_atom": 0, "magnetic_order": "none"}, "notes_on_the_results": {"notes": ["Two bands meet at the valence top."]}, "run_times": {"this_property": ["r²SCAN single point with band energies, 5 runs (6 atoms, 64 k-points): from 5 s (bands at 1 k-point) to 13 s (bands at 207 k-points) on 4 vCPUs (AMD EPYC), summing to 46 s.", "r²SCAN single point with band energies, 2 runs (6 atoms, 64 k-points, bands at 320 k-points): 5 to 6 s each on 16 vCPUs (AMD EPYC).", "BoltzTraP2, band interpolation and Boltzmann transport (6 atoms, 5 bands, 726 irreducible k-points): 32 s on 4 vCPUs (AMD EPYC).", "Together these used 8.1 vCPU-minutes."]}}